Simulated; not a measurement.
{"series": "In on Ga in α-Ga₂O₃", "what_changes": "the dopant's concentration, and with it the shape of its ordered array", "about": "These values are gathered from the members' own records, and the series may have further members that aren't given here. A pair of members is compared in the methods that have both. The methods disagree on it if two put it in opposite orders, each by more than any stated margin, and it's otherwise too close to tell if one is within that margin. Signs are counted likewise. A percentage is null where the mean size is within the margin. Agreement between methods doesn't show that they're right.", "quantities": [{"quantity": "free electrons for each dopant, with holes negative", "methods_and_checks": ["Plane-wave PAW calculations in VASP 6.6.1 (our patched build) of ordered supercells with the undoped lattice, on r²SCAN's structures (with rVV10 in a layered host), with no spin–orbit coupling. Our own script unfolds their bands onto the host's."], "members": [{"member": "1.56% of the Ga sites (6.5×10²⁰ cm⁻³)", "r²SCAN": 0.0, "TASK": 0.0, "LAK": 0.0}, {"member": "3.12% of the Ga sites (1.3×10²¹ cm⁻³)", "HSE06": 0.0, "r²SCAN": 0.0, "TASK": 0.0, "LAK": 0.0}, {"member": "6.25% of the Ga sites (2.6×10²¹ cm⁻³)", "HSE06": 0.0, "r²SCAN": 0.0, "TASK": 0.0, "LAK": 0.0}], "agreement": {"margin": 0.15, "all methods": {"on_each_member's_sign": {"agree": 0, "disagree": 0, "too_close_to_tell": 3}, "on_each_pair's_order": {"agree": 0, "disagree": 0, "too_close_to_tell": 3}}, "TASK against r²SCAN": {"on_each_member's_sign": {"agree": 0, "disagree": 0, "too_close_to_tell": 3}, "on_each_pair's_order": {"agree": 0, "disagree": 0, "too_close_to_tell": 3}, "mean_difference": 0.0, "mean_absolute_difference_as_percent_of_the_mean_size": null, "mean_absolute_difference_in_changes_between_members_as_percent_of_their_mean_size": null}, "LAK against r²SCAN": {"on_each_member's_sign": {"agree": 0, "disagree": 0, "too_close_to_tell": 3}, "on_each_pair's_order": {"agree": 0, "disagree": 0, "too_close_to_tell": 3}, "mean_difference": 0.0, "mean_absolute_difference_as_percent_of_the_mean_size": null, "mean_absolute_difference_in_changes_between_members_as_percent_of_their_mean_size": null}, "HSE06 against r²SCAN": {"on_each_member's_sign": {"agree": 0, "disagree": 0, "too_close_to_tell": 2}, "on_each_pair's_order": {"agree": 0, "disagree": 0, "too_close_to_tell": 1}, "mean_difference": 0.0, "mean_absolute_difference_as_percent_of_the_mean_size": null, "mean_absolute_difference_in_changes_between_members_as_percent_of_their_mean_size": null}}}, {"quantity": "the gap between the cell's own filled and empty bands, at the undoped lattice, in eV", "methods_and_checks": ["Plane-wave PAW calculations in VASP 6.6.1 (our patched build) of ordered supercells with the undoped lattice, on r²SCAN's structures (with rVV10 in a layered host), with no spin–orbit coupling. Our own script unfolds their bands onto the host's. It's over the k-points that were run, and counts the dopant's own bands. It's negative where they overlap, and isn't given where the carriers are clearly free or a band is partly filled. "], "members": [{"member": "1.56% of the Ga sites (6.5×10²⁰ cm⁻³)", "r²SCAN": 3.509, "TASK": 4.566, "LAK": 3.833}, {"member": "3.12% of the Ga sites (1.3×10²¹ cm⁻³)", "HSE06": 4.601, "r²SCAN": 3.498, "TASK": 4.553, "LAK": 3.824}, {"member": "6.25% of the Ga sites (2.6×10²¹ cm⁻³)", "HSE06": 4.612, "r²SCAN": 3.51, "TASK": 4.565, "LAK": 3.837}], "agreement": {"margin": 0.01, "all methods": {"on_each_member's_sign": {"agree": 3, "disagree": 0}, "on_each_pair's_order": {"agree": 1, "disagree": 0, "too_close_to_tell": 2}}, "TASK against r²SCAN": {"on_each_member's_sign": {"agree": 3, "disagree": 0}, "on_each_pair's_order": {"agree": 2, "disagree": 0, "too_close_to_tell": 1}, "mean_difference": 1.06, "mean_absolute_difference_as_percent_of_the_mean_size": 30.1, "mean_absolute_difference_in_changes_between_members_as_percent_of_their_mean_size": null}, "LAK against r²SCAN": {"on_each_member's_sign": {"agree": 3, "disagree": 0}, "on_each_pair's_order": {"agree": 1, "disagree": 0, "too_close_to_tell": 2}, "mean_difference": 0.326, "mean_absolute_difference_as_percent_of_the_mean_size": 9.3, "mean_absolute_difference_in_changes_between_members_as_percent_of_their_mean_size": null}, "HSE06 against r²SCAN": {"on_each_member's_sign": {"agree": 2, "disagree": 0}, "on_each_pair's_order": {"agree": 1, "disagree": 0}, "mean_difference": 1.1, "mean_absolute_difference_as_percent_of_the_mean_size": 31.5, "mean_absolute_difference_in_changes_between_members_as_percent_of_their_mean_size": 8.3}}}, {"quantity": "the change in the gap between the host's band edges, at the undoped lattice, in eV", "methods_and_checks": ["Plane-wave PAW calculations in VASP 6.6.1 (our patched build) of ordered supercells with the undoped lattice, on r²SCAN's structures (with rVV10 in a layered host), with no spin–orbit coupling. Our own script unfolds their bands onto the host's. None of these functionals has the carriers' dynamical screening, which narrows a real doped crystal's gap, and only the hybrid has part of their exchange. The gap's narrowing by carriers missed our check: for Si in β-Ga₂O₃ and Zn in GaAs, HSE06 gave only about 12% of that inferred from measurements, and the meta-GGAs about 5%. For 11 isovalent dopants in tetrahedral hosts and In₂O₃, HSE06's change of gap, with the lattice free, always had the measured sign, and a median error of 0.02 eV, or 18% (15 to 34% in the meta-GGAs). It missed our check on the differences between one host's dopants. The array's shape matters. For 147 dopants in two shapes of cell, scaled to one concentration, r²SCAN's change of gap differed by a median of 0.012 eV (28% of it), and for one in ten by over 0.04 eV, or more than its own size. The edges are the host's own, at 0.45 of the way from Γ to X and at Γ, and each is the mean of any states that the dopant splits, at one k-point of the cell. Its own states, a split-off one or another valley may lie further into the gap."], "members": [{"member": "1.56% of the Ga sites (6.5×10²⁰ cm⁻³)", "r²SCAN": 0.004, "TASK": 0.004, "LAK": 0.006}, {"member": "3.12% of the Ga sites (1.3×10²¹ cm⁻³)", "HSE06": 0.009, "r²SCAN": 0.009, "TASK": 0.004, "LAK": 0.012}, {"member": "6.25% of the Ga sites (2.6×10²¹ cm⁻³)", "HSE06": 0.021, "r²SCAN": 0.022, "TASK": 0.014, "LAK": 0.029}], "agreement": {"margin": 0.01, "all methods": {"on_each_member's_sign": {"agree": 1, "disagree": 0, "too_close_to_tell": 2}, "on_each_pair's_order": {"agree": 0, "disagree": 0, "too_close_to_tell": 3}}, "TASK against r²SCAN": {"on_each_member's_sign": {"agree": 1, "disagree": 0, "too_close_to_tell": 2}, "on_each_pair's_order": {"agree": 0, "disagree": 0, "too_close_to_tell": 3}, "mean_difference": -0.00433, "mean_absolute_difference_as_percent_of_the_mean_size": 37.1, "mean_absolute_difference_in_changes_between_members_as_percent_of_their_mean_size": 44.4}, "LAK against r²SCAN": {"on_each_member's_sign": {"agree": 1, "disagree": 0, "too_close_to_tell": 2}, "on_each_pair's_order": {"agree": 2, "disagree": 0, "too_close_to_tell": 1}, "mean_difference": 0.004, "mean_absolute_difference_as_percent_of_the_mean_size": 34.3, "mean_absolute_difference_in_changes_between_members_as_percent_of_their_mean_size": 27.8}, "HSE06 against r²SCAN": {"on_each_member's_sign": {"agree": 1, "disagree": 0, "too_close_to_tell": 1}, "on_each_pair's_order": {"agree": 1, "disagree": 0}, "mean_difference": -0.0005, "mean_absolute_difference_as_percent_of_the_mean_size": 3.2, "mean_absolute_difference_in_changes_between_members_as_percent_of_their_mean_size": 7.7}}}, {"quantity": "the change in the gap once the lattice is free, in eV", "methods_and_checks": ["Plane-wave PAW calculations in VASP 6.6.1 (our patched build) of ordered supercells with the undoped lattice, on r²SCAN's structures (with rVV10 in a layered host), with no spin–orbit coupling. Our own script unfolds their bands onto the host's. None of these functionals has the carriers' dynamical screening, which narrows a real doped crystal's gap, and only the hybrid has part of their exchange. The gap's narrowing by carriers missed our check: for Si in β-Ga₂O₃ and Zn in GaAs, HSE06 gave only about 12% of that inferred from measurements, and the meta-GGAs about 5%. For 11 isovalent dopants in tetrahedral hosts and In₂O₃, HSE06's change of gap, with the lattice free, always had the measured sign, and a median error of 0.02 eV, or 18% (15 to 34% in the meta-GGAs). It missed our check on the differences between one host's dopants. The array's shape matters. For 147 dopants in two shapes of cell, scaled to one concentration, r²SCAN's change of gap differed by a median of 0.012 eV (28% of it), and for one in ten by over 0.04 eV, or more than its own size. The edges are the host's own, at 0.45 of the way from Γ to X and at Γ, and each is the mean of any states that the dopant splits, at one k-point of the cell. Its own states, a split-off one or another valley may lie further into the gap. To that is added the undoped host's change of gap, in r²SCAN, under the strain that would free the doped cell."], "members": [{"member": "1.56% of the Ga sites (6.5×10²⁰ cm⁻³)", "r²SCAN": -0.049, "TASK": -0.049, "LAK": -0.047}, {"member": "3.12% of the Ga sites (1.3×10²¹ cm⁻³)", "HSE06": -0.098, "r²SCAN": -0.098, "TASK": -0.102, "LAK": -0.094}, {"member": "6.25% of the Ga sites (2.6×10²¹ cm⁻³)", "HSE06": -0.194, "r²SCAN": -0.194, "TASK": -0.202, "LAK": -0.187}], "agreement": {"margin": 0.01, "all methods": {"on_each_member's_sign": {"agree": 3, "disagree": 0}, "on_each_pair's_order": {"agree": 3, "disagree": 0}}, "TASK against r²SCAN": {"on_each_member's_sign": {"agree": 3, "disagree": 0}, "on_each_pair's_order": {"agree": 3, "disagree": 0}, "mean_difference": -0.004, "mean_absolute_difference_as_percent_of_the_mean_size": 3.5, "mean_absolute_difference_in_changes_between_members_as_percent_of_their_mean_size": 5.5}, "LAK against r²SCAN": {"on_each_member's_sign": {"agree": 3, "disagree": 0}, "on_each_pair's_order": {"agree": 3, "disagree": 0}, "mean_difference": 0.00433, "mean_absolute_difference_as_percent_of_the_mean_size": 3.8, "mean_absolute_difference_in_changes_between_members_as_percent_of_their_mean_size": 3.4}, "HSE06 against r²SCAN": {"on_each_member's_sign": {"agree": 2, "disagree": 0}, "on_each_pair's_order": {"agree": 1, "disagree": 0}, "mean_difference": 0.0, "mean_absolute_difference_as_percent_of_the_mean_size": 0.0, "mean_absolute_difference_in_changes_between_members_as_percent_of_their_mean_size": 0.0}}}, {"quantity": "the lattice's mean linear strain over the dopants' density, in Å³", "methods_and_checks": ["r²SCAN in VASP 6.6.1 (our patched build): the stress of an ordered supercell, relaxed at the undoped lattice, over the host's stiffness. Against measured lattices, for 17 dopants in Si, Ge, diamond, GaAs, GaSb and two oxides, the median error in the strain over the dopants' density was 0.25 Å³, or 9%, with every sign right, which passed our check. In those oxides, Nb's in SrTiO₃ was 1% too large, and Sn's in In₂O₃ 37% too small. It has no layered host."], "members": [{"member": "1.56% of the Ga sites (6.5×10²⁰ cm⁻³)", "r²SCAN": 2.4}, {"member": "3.12% of the Ga sites (1.3×10²¹ cm⁻³)", "r²SCAN": 2.42}, {"member": "6.25% of the Ga sites (2.6×10²¹ cm⁻³)", "r²SCAN": 2.45}]}]}